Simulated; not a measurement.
{"formula": "C8H8INO4S", "space_group": "P-1", "property": "effective masses", "method": {"name": "r²SCAN+rVV10 without spin–orbit coupling or phonons, as the bare bands' conductivity masses, averaged over each edge's carriers at 300 K", "program": "The DFT code and BoltzTraP2 26.3.1"}, "notes": ["A carrier's mass is the harmonic mean over directions.", "The distance to the next band is the least at one k-point, among the states within 0.1 eV of the edge.", "A density-of-states mass gives the effective density of states at 300 K, and can lie under the conductivity mass where a band isn't parabolic.", "Spin–orbit coupling on its heavy atoms can change the masses markedly.", "Values are capped at 50 mₑ. A heavier mass is only rough, and the interpolation's noise can make it far too light.", "Coordinates of k are in the reciprocal axes of the conventional cell.", "The remaining notes are on the crystal's structure and ground state.", "In a crystal of molecules, the gap in r²SCAN+rVV10 was typically 35 to 45% narrower than by G₀W₀ in our tests."], "structure": {"cell": {"a": 5.474, "b": 7.95, "c": 11.859, "alpha": 82.61, "beta": 84.59, "gamma": 89.27}, "sites": [["C", "2i", 0.0028, 0.1203, 0.1439], ["C", "2i", 0.0473, 0.2155, 0.7556], ["C", "2i", 0.1402, 0.8297, 0.1578], ["C", "2i", 0.1421, 0.204, 0.4217], ["C", "2i", 0.1656, 0.9978, 0.1088], ["C", "2i", 0.1882, 0.9248, 0.7724], ["C", "2i", 0.2122, 0.0917, 0.722], ["C", "2i", 0.2688, 0.3571, 0.3537], ["H", "2i", 0.024, 0.2509, 0.105], ["H", "2i", 0.1867, 0.9634, 0.4595], ["H", "2i", 0.1825, 0.5698, 0.4391], ["H", "2i", 0.3162, 0.8299, 0.7455], ["H", "2i", 0.3108, 0.0335, 0.0419], ["H", "2i", 0.2835, 0.3368, 0.2638], ["H", "2i", 0.3596, 0.1283, 0.6564], ["H", "2i", 0.4552, 0.3622, 0.3783], ["O", "2i", 0.0617, 0.792, 0.5253], ["O", "2i", 0.1304, 0.5376, 0.7714], ["O", "2i", 0.2746, 0.0664, 0.4162], ["O", "2i", 0.2962, 0.4125, 0.5987], ["N", "2i", 0.1537, 0.518, 0.3674], ["S", "2i", 0.1, 0.4259, 0.6875], ["I", "2i", 0.3932, 0.6571, 0.0934]], "relaxed_in": "r²SCAN+rVV10", "starting_structure": "a measured one from the Crystallography Open Database"}, "values": {"electron_mass_mₑ": 7.9, "electron_masses_by_direction_mₑ": {"at 24° from a": 3.9, "at 13° from [110]": 11, "at 4° from c": 33}, "electron_density_of_states_mass_mₑ": 8.9, "effective_density_of_conduction_states_at_300_K_per_cm3": 6.6e+20, "conduction_bottom_at": "zone-boundary point k = (0.5, 0, 0)", "distance_to_the_next_conduction_band_eV": 0.07, "hole_mass_mₑ": "over 50", "hole_masses_by_direction_mₑ": {"at 15° from a": 41, "at 17° from b": "over 50", "at 13° from the normal to the ab plane": "over 50"}, "hole_density_of_states_mass_mₑ": 18, "effective_density_of_valence_states_at_300_K_per_cm3": 1.8e+21, "valence_top_at": "zone-boundary point k = (0.5, 0.5, 0.5)", "distance_to_the_next_valence_band_eV": 0.09}, "ground_state": {"method": "r²SCAN+rVV10", "program": "dft", "energy_above_hull_meV_per_atom": 259, "magnetic_order": "none"}, "notes_on_the_results": {"notes": ["The valence band comes within 0.02 eV of its top at the zone-boundary point k = (0.5, 0, 0) too.", "Holes, whose edge lies at the zone-boundary point k = (0.5, 0.5, 0.5): 40.9 mₑ at 15° from a, 94 at 17° from b and 210 at 13° from the normal to the ab plane, with a harmonic mean of 75. Their band comes within 0.02 eV of that edge at the zone-boundary point k = (0.5, 0, 0), where the gap counts as direct. Their density-of-states mass, with all bands and valleys, is 17.5 mₑ. At the edge's own wavevector, the next band lies 0.13 eV lower. Among the states within 0.1 eV of the edge, that vertical distance falls to about 0.09 eV.", "The remaining notes are on the crystal's structure and ground state.", "Its volume ends 6% smaller than in the measured structure from which it began. The calculation leaves out thermal and zero-point expansion."], "on_the_method": {"known_error": "We have no test on crystals of molecules or on bands as narrow as its electrons' and holes', whose masses depend strongly on the functional, and whose real carriers often hop as small polarons."}}, "run_times": {"this_property": ["r²SCAN+rVV10 single point with band energies, 6 runs (46 atoms, 20 k-points): from 10 s (bands at 2 k-points) to 58 s (bands at 320 k-points) on 16 vCPUs (Intel Xeon), summing to 3.9 min.", "BoltzTraP2, band interpolation and Boltzmann transport (46 atoms, 8 bands, 448 irreducible k-points): 5 s on 4 vCPUs (AMD EPYC).", "Together these used 62 vCPU-minutes."]}}